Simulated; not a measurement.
{"property": "how strain changes a hop's barrier", "host": "zinc-blende CdTe", "formula": "CdTe", "defect": "an interstitial Be", "symbol": "Be_i", "method": "Plane-wave PAW DFT, in a supercell of 256 sites with one k-point away from Γ, Gaussian smearing of 0.01 eV and no symmetry, at 0 K and without vibrations, dispersion or spin–orbit coupling. The starts are the lowest form and the highest saddle of the lowest path for long-range travel that a search with elastic bands had found in r²SCAN, without strain and with an older build. r²SCAN relaxed the atoms to 0.005 eV/Å without strain, and to 0.01 at each strain of the series. The saddle, to twice those forces, came from a minimum-mode search that tested its curvature and order once but not its ends, and was mostly followed by relaxations across that mode and our own Newton steps along it. HSE06, PBEsol and DD-r²SCAN each moved the atoms again, without strain. Each method has its own lattice and elastic constants, and its cutoff's middle is 450 eV in r²SCAN, 390 eV in HSE06, 390 eV in PBEsol and 450 eV in DD-r²SCAN. DD-r²SCAN is a dielectric-dependent global hybrid on r²SCAN, whose 13.3% of exact exchange is the inverse of r²SCAN's optical permittivity. Each relaxed cell was searched for lower electronic states. A strained one starts from the unstrained structure and magnetic order, so another form may come lower under strain. Dipoles come from the stress less the perfect supercell's, averaged over the defect's own symmetry. Charged formation energies have Kumagai and Oba's correction, with r²SCAN's static permittivity and its slope in the strain. Their dipoles take the band edge's own slope, in place of the program's estimated offset. A barrier is a plain difference of energies.", "known_error": "This kind missed its check against measurements. The main methods missed five measured migration volumes, all small, by 93% of their mean size on average. Only one was in a host with a gap, germanium, where r²SCAN has the right sign but over twice the size. No saddle's anisotropy was checked. A migration volume can depend on the supercell's size, mostly in oxides and Ge. In r²SCAN a larger supercell changed 13 of 77 migration volumes by over 10% and 0.5 Å³, with a median of 19% among those. Ten of them were among the 32 in oxides, and two among the five in Ge.", "definitions": "Strain and stress are positive in tension. The conventional cell's a lies along x and its b in the plane of x and y, and tensors are listed as xx, yy, zz, yz, xz and xy. The elastic dipole is minus the formation energy's slope in the strain, with the atoms' chemical potentials fixed. The relaxation volume is that energy's slope in the pressure, where 1 Å³ is 6.24 meV/GPa. It's the crystal's change of volume at a fixed number of sites. An atom's listed neighbours are only its nearest, and may leave out bonds that are over about a tenth longer. A charged defect's values depend on where its electrons go, and have the Fermi level tied to the valence band's top unless they name the conduction band. Where a strain splits either edge, dipoles and slopes take its mean. The barrier is the saddle's energy over the lowest form's, which needn't lie beside it, and leaves out the defect's formation. The migration dipole is the saddle's less the mean over the lowest form's orientations, and a positive migration volume means that pressure raises the barrier. Under biaxial strain the crystal is a film on the named plane with a free face, and under uniaxial stress a bar along the named direction with free sides, both by linear elasticity. Slopes are for the printed orientation under each equivalent plane or direction. The series takes at each sign the one that lowers the energy most, as if the defect could turn, and does so for the form and the saddle separately, so it gives the easiest copy of this hop, which needn't be enough for long-range travel. The barrier's slopes hold only while a strain splits the lowest form's orientations by less than kT.", "notes": ["In its lowest form the added Be has taken a site of Cd, and the atom between the sites is the Cd that it ousted.", "Another form lay within 0.15 eV of the lowest, and could fall below it under strain.", "This charge needn't be the stable one at a given Fermi level.", "PBEsol has no value for the saddle, since an atom moved 0.83 Å from r²SCAN's structure."], "host_crystal": {"space_group": "F-43m", "a_b_c_Å": {"r²SCAN": [6.557, 6.557, 6.557], "HSE06": [6.564, 6.564, 6.564], "PBEsol": [6.489, 6.489, 6.489], "DD-r²SCAN": [6.542, 6.542, 6.542]}, "volume_per_atom_Å3": {"r²SCAN": 35.25, "HSE06": 35.35, "PBEsol": 34.16, "DD-r²SCAN": 34.99}, "bulk_modulus_GPa": {"r²SCAN": 40, "HSE06": 40, "PBEsol": 41, "DD-r²SCAN": 42}, "elastic_constants_in_r²SCAN_GPa": {"C11": 52, "C12": 35, "C44": 20}, "band_gap_eV": {"r²SCAN": 1.17, "HSE06": 1.5, "PBEsol": 0.65, "DD-r²SCAN": 1.83}, "gap_under_pressure_meV_per_GPa": {"r²SCAN": 79.7, "HSE06": 86.0, "PBEsol": 70.5, "DD-r²SCAN": 83.7}}, "lowest_form": {"charge": 2, "net_spin_μB": 0, "structure_in_r²SCAN": {"point_group_within_0.04_Å": "mm2", "in_words": "One Be has 4 Te at 2.48 to 2.59 Å, and lies on a site of Cd, which in the perfect crystal has 4 neighbours at a mean 2.84 Å. One Cd lies between the sites, with 4 Te at 2.84 to 2.87 Å and 5 Cd at 3.38 Å. The host's other largest moves are Te by 0.31 Å, Te by 0.31 Å, Te by 0.30 Å and Te by 0.30 Å.", "nearest_atoms_Å": ["Cd 0.00 -1.71 0.00", "Be 0.00 1.71 0.00", "Te -1.46 3.10 1.46", "Te 1.46 3.10 -1.46", "Te 1.50 0.22 1.50", "Te -1.50 0.22 -1.50", "Te -1.67 -3.30 1.67", "Te 1.67 -3.30 -1.67", "Cd -0.01 -1.56 3.38", "Cd 0.01 -1.56 -3.38", "Cd 0.00 -5.09 0.00", "Cd -3.38 -1.56 0.01", "Cd 3.38 -1.56 -0.01"]}, "Bader_charges_and_volumes_in_r²SCAN": "Be +1.55 e and 3.5 Å³; Cd +0.60 e and 21.4 Å³; the perfect host's Cd +0.62 e and 24.9 Å³; the perfect host's Te -0.62 e and 45.6 Å³", "elastic_dipole_eV": {"r²SCAN": [2.2, 1.6, 2.2, 0.0, 0.7, 0.0], "HSE06": [2.3, 1.6, 2.3, 0.0, 0.8, 0.0], "PBEsol": [1.9, 1.4, 1.9, 0.0, 0.7, 0.0], "DD-r²SCAN": [2.4, 1.7, 2.4, 0.0, 0.8, 0.0]}, "relaxation_volume_Å3": {"r²SCAN": 8.1, "HSE06": 8.4, "PBEsol": 6.6, "DD-r²SCAN": 8.3}, "relaxation_volume_with_the_Fermi_level_at_the_conduction_band_Å3": {"r²SCAN": 33.6, "HSE06": 36.0, "PBEsol": 29.2, "DD-r²SCAN": 35.1}}, "saddle": {"charge": 2, "net_spin_μB": 0, "structure_in_r²SCAN": {"point_group_within_0.04_Å": "1", "in_words": "One Be lies between the sites, with 2 Te at 2.28 to 2.32 Å and 1 Cd at 2.64 Å. One Cd lies between the sites, with 1 Be at 2.64 Å, 2 Te at 2.67 to 2.75 Å and 1 Te at 3.04 Å. A site of Cd, which in the perfect crystal has 4 neighbours at a mean 2.84 Å, is empty, with 3 Te at 2.66 to 2.83 Å and 1 Te at 3.35 Å from its middle. The host's other largest moves are Te by 0.51 Å.", "nearest_atoms_Å": ["Cd 1.14 -0.63 -0.06", "Be -1.22 0.57 -0.15", "Te -1.59 1.72 1.78", "Te -1.52 -1.41 -1.32", "Te 2.01 -1.89 2.12", "Te 1.59 1.72 -1.42"]}, "Bader_charges_and_volumes_in_r²SCAN": "Be +1.54 e and 4.5 Å³; Cd +0.51 e and 26.3 Å³", "elastic_dipole_eV": {"r²SCAN": [7.9, 7.2, 6.8, -1.7, 0.9, -1.7], "HSE06": [8.1, 7.5, 7.0, -1.6, 1.0, -2.0], "DD-r²SCAN": [8.2, 7.5, 7.1, -1.7, 0.9, -1.8]}, "relaxation_volume_Å3": {"r²SCAN": 29.1, "HSE06": 30.5, "DD-r²SCAN": 29.2}, "relaxation_volume_with_the_Fermi_level_at_the_conduction_band_Å3": {"r²SCAN": 54.6, "HSE06": 58.0, "DD-r²SCAN": 56.0}}, "hop": {"largest_moves_between_its_ends": "Cd by (-3.1, 0.0, 0.0) Å and Be by (-2.7, 0.5, -0.5) Å", "barrier_eV": {"r²SCAN": 0.78, "HSE06": 0.79, "DD-r²SCAN": 0.8}, "migration_dipole_eV": {"r²SCAN": [5.9, 5.2, 4.8, -1.7, 0.9, -1.7], "HSE06": [6.0, 5.4, 4.9, -1.6, 1.0, -2.0], "DD-r²SCAN": [6.1, 5.3, 4.9, -1.7, 0.9, -1.8]}, "migration_volume_Å3": {"r²SCAN": 21.0, "HSE06": 22.0, "DD-r²SCAN": 20.9}, "slopes_of_the_barrier": {"meV_per_%_of_biaxial_strain": {"(0 0 1)": {"r²SCAN": -46, "HSE06": -50, "DD-r²SCAN": -48}, "(0 1 0)": {"r²SCAN": -37, "HSE06": -39, "DD-r²SCAN": -38}, "(1 0 0)": {"r²SCAN": -20, "HSE06": -25, "DD-r²SCAN": -22}}, "meV_per_%_of_strain_under_uniaxial_stress": {"[1 1 0]": {"r²SCAN": -6, "HSE06": -4, "DD-r²SCAN": -6}, "[1 -1 0]": {"r²SCAN": -40, "HSE06": -45, "DD-r²SCAN": -42}, "[1 0 -1]": {"r²SCAN": -10, "HSE06": -10, "DD-r²SCAN": -10}, "[0 1 1]": {"r²SCAN": 7, "HSE06": 4, "DD-r²SCAN": 6}, "[0 1 -1], [1 0 1]": {"r²SCAN": -27, "HSE06": -29, "DD-r²SCAN": -28}}}, "classical_rates_with_an_assumed_prefactor_of_1e13_per_s": {"at_400_°C": {"log10_of_hops_per_s": {"r²SCAN": 7.1, "HSE06": 7.0, "DD-r²SCAN": 7.0}, "factor_at_1_GPa_of_pressure": {"r²SCAN": 0.1, "HSE06": 0.094, "DD-r²SCAN": 0.11}, "range_of_the_methods_in_decades": 0.1}}}, "agreement_of_the_methods": "Each of the defect's volumes and slopes has 3 to 4 methods. Of the 11 that aren't close to zero, they agree on every sign, and their range is a median 6% of the largest size.", "series_in_r²SCAN": {"hydrostatic_pressure": {"volume_change_%": [-1.5, 0.0, 1.5], "pressure_GPa": [0.63, 0.0, -0.58], "lowest_form": {"mean_distance_from_Be_to_its_4_nearest_Te_Å": [2.523, 2.538, 2.553]}, "saddle": {"mean_distance_from_Be_to_its_2_nearest_Te_Å": [2.292, 2.298, 2.305]}, "barrier_eV": [0.866, 0.785, 0.707]}, "biaxial_strain_on_(0 0 1)_unless_another_is_named": {"strain_%": [-2.0, -1.0, 0.0, 1.0, 2.0], "stress_GPa": [-0.84, -0.41, 0.0, 0.38, 0.74], "volume_change_per_unit_strain": 0.65, "lowest_form": {"plane": ["(0 0 1)", "(0 0 1)", null, "(0 1 0)", "(0 1 0)"], "mean_distance_from_Be_to_its_4_nearest_Te_Å": [2.526, 2.532, 2.538, 2.544, 2.551]}, "saddle": {"plane": ["(1 0 0)", "(1 0 0)", null, "(0 0 1)", "(0 0 1)"], "mean_distance_from_Be_to_its_2_nearest_Te_Å": [2.289, 2.292, 2.298, 2.301, 2.305]}, "barrier_eV": [0.824, 0.807, 0.785, 0.746, 0.703]}, "uniaxial_stress_along_[1 1 0]_unless_another_is_named": {"strain_%": [-1.0, 0.0, 1.0], "stress_GPa": [-0.4, 0.0, 0.39], "volume_change_per_unit_strain": 0.33, "lowest_form": {"direction": ["[1 1 0]", null, "[1 0 1]"], "mean_distance_from_Be_to_its_4_nearest_Te_Å": [2.535, 2.538, 2.541]}, "saddle": {"direction": ["[0 1 1]", null, "[1 -1 0]"], "mean_distance_from_Be_to_its_2_nearest_Te_Å": [2.294, 2.298, 2.298]}, "barrier_eV": [0.779, 0.785, 0.754]}}, "run_times": ["r²SCAN relaxation and search for lower states of the perfect supercell, in the DFT code (256 atoms): 874 s on 32 vCPUs (Intel Xeon).", "r²SCAN relaxation and search for lower states, in the DFT code (257 atoms): 933 s on 32 vCPUs (AMD EPYC 9755).", "r²SCAN relaxations and searches for lower states under strain of the perfect supercell, in the DFT code, 8 runs (256 atoms): 649 to 2,309 s each on 32 vCPUs (AMD EPYC, AMD EPYC 9755, Intel Xeon 6975P-C).", "r²SCAN relaxations and searches for lower states under strain, in the DFT code (257 atoms): 7,093 s on 32 vCPUs (Intel Xeon 6975P-C).", "r²SCAN saddle search and search for lower states, in the DFT code (257 atoms): 3,723 s on 32 vCPUs (AMD EPYC 9755).", "r²SCAN saddle searches and searches for lower states under strain, in the DFT code (257 atoms): 7,997 s on 32 vCPUs (AMD EPYC 9755).", "HSE06 relaxation and search for lower states of the perfect supercell, in the DFT code (256 atoms): 171 s on one H100.", "HSE06 relaxation and search for lower states, in the DFT code (257 atoms): 178 s on one H100.", "HSE06 saddle search and search for lower states, in the DFT code (257 atoms): 204 s on one H100.", "PBEsol relaxation and search for lower states of the perfect supercell, in the DFT code (256 atoms): 576 s on 32 vCPUs (AMD EPYC 9755).", "PBEsol relaxation and search for lower states, in the DFT code (257 atoms): 564 s on 32 vCPUs (AMD EPYC 9755).", "PBEsol saddle search and search for lower states, in the DFT code (257 atoms): 3,790 s on 32 vCPUs (Intel Xeon 6975P-C).", "DD-r²SCAN relaxation and search for lower states of the perfect supercell, in the DFT code (256 atoms): 246 s on one H100.", "DD-r²SCAN relaxation and search for lower states, in the DFT code (257 atoms): 273 s on one H100.", "DD-r²SCAN saddle search and search for lower states, in the DFT code (257 atoms): 267 s on one H100."]}